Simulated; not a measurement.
{"film": "amorphous In–Ga–Zn oxide (In:Ga:Zn = 1:1:2)", "defect": "an oxygen vacancy", "method": "Plane-wave PAW DFT in VASP 6.6.1, with the potentials In_d, Ga_d_GW, Zn, O and H, at 450 eV, in a periodic amorphous cell of about 72 metal atoms, made self-consistent at the one k-point (¼, ¼, ¼). Each run begins with a rough one in PBEsol, which in a charged cell gives a BRMIX warning, as it starts from neutral atoms. Every run is a single point at a structure that r²SCAN relaxed in our DFT code, in a cell that a learned potential had quenched. A defect's structure is a minimum from a search about one site. It needn't be the lowest there, nor its charge the stable one. The cell has one defect for about 100 O, and a uniform background cancels any charge. Its O are matched to the perfect film's by the least movement, which also names any vacant site, and a distance from the defect is from the nearest of that site and its H. r²SCAN and LAK are meta-GGAs, and HSE06 is a screened hybrid. A shift is a core electron's binding energy, as XPS sees it, less its element's mean in the perfect cell. An initial-state shift has no hole, and is that of the depth of r²SCAN's 1s level, for the metals too. A shift with the hole comes from the cost in total energy of taking an electron from one atom's O 1s, In 3d, Ga 2p or Zn 2p shell and out of the cell, while the valence electrons relax, without spin, and the atoms and the other core electrons are held. That cost less the 1s level's depth is set against its mean over eight O, or two atoms of that metal, drawn at random from the perfect cell, and the difference is added to the initial-state shift. A defect's cell is aligned with the perfect one on the levels of the half of the atoms that lie furthest from the defect. The atoms described are any hydroxyl's O, the nearest metal to any H on metal and, where electrons are trapped, the nearby metal or pair of metals whose spheres gain most s electrons in r²SCAN. Beside an H, those must also match the metals that hold the electrons in our DFT code. If that leaves no O or no metal, the most changed one is added, which is that within 4 Å whose 1s level the defect moves most, up or down. In, Ga and Zn count as bonded to O within 2.65, 2.35 and 2.5 Å, and to H within 2.45, 2.2 and 2.25, and H to O within 1.3.", "film's_making": "The film is modelled by 8 cubic, periodic and stoichiometric cells of 162 atoms, with no surface and no hydrogen of their own. A learned potential cooled each from a melt, at 30 K/ps from 1,900 to 700 K, at no pressure. Most compositions were cooled more slowly, but those like this one then tend to crystallise. r²SCAN relaxed the cells to zero pressure, though a cube keeps a shear stress of about 1 GPa, and aged them: it put a vacancy (neutral, and +2) or a proton at each O, or a hydride beside each metal atom, relaxed, undid that and relaxed again, and kept any form that was over 0.04 eV lower with no O–O or metal–metal bond. A wider search can still find lower ones. A sputtered or ALD film isn't made so, and its structure may differ.", "known_errors": "An initial-state shift can have the wrong sign beside a defect: in our first 450 or so defects, r²SCAN's hole added 0.4 to 1.0 eV at a hydroxyl, and took 0.3 to 1.0 eV from a metal with trapped electrons, 0.2 ± 0.1 from a hydride's metal and 0.1 ± 0.2 from an O beside a vacancy. Beside a charged defect that was alone, with no free carriers, the shifts would be roughly 0.2 eV higher for each positive charge and lower for each negative one, which can be 100% of them, and that isn't added. The few drawn atoms leave the zero of the shifts with a hole unsure by about 0.04 eV, or 8% of a shift of 0.5 eV. In five defects' cells, a cutoff of 600 eV or four k-points moved r²SCAN's shifts by at most 0.01 eV, or 2% of their mean size. Between gases, such shifts were within about 5% of those of PySCF with all electrons, though each metal had only two or three gases. No larger cell was tried, and no second code has repeated a film.", "lab_check": "Against hydroxyls' measured O 1s shifts in eight crystalline hydroxides and oxyhydroxides, r²SCAN's were 14% (0.16 eV) off on average, mostly too small, which passes our bar of 25%. LAK's and HSE06's were 12% off. In amorphous InGaZnO₄, ZnGa₂O₄ and ZnAl₂O₄, seven separations of O 1s from a metal's line, less the same in that metal's own oxide, were 92% (0.23 eV) off in r²SCAN, which misses that bar, though the sources themselves scatter by 0.1 to 0.3 eV. The shifts of metal–metal bonds in GaSe and InSe had the right sign and were 33% too small, but are too few for a test. No shift at a vacancy or a hydride was checked.", "series": "XPS shifts: oxygen vacancies in amorphous In–Ga–Zn oxide (In:Ga:Zn = 1:1:2)", "cell": {"name": "cell 7, site 125", "atoms_with_no_defect": "In18 Ga18 Zn36 O90", "side_Å": 12.91, "film's_density_g/cm³": 5.67}, "charge": "+2", "metals_about_the_vacant_site_in_the_perfect_film": "InZn2", "atoms_within_4_Å_of_the_defect_or_described_below,_by_their_numbers_in_this_cell,_xyz_in_Å": "the vacant site: 0.00 0.00 0.00; Zn 50: -0.18 -1.88 -0.71; O 120: -1.43 1.34 -0.78; Zn 39: 2.09 -0.23 1.10; O 159: 1.26 -1.95 0.64; In 2: -2.52 0.69 0.81; O 157: -2.01 -1.88 -0.07; O 133: -0.86 2.45 1.60; O 74: -0.41 -1.23 -2.78; Ga 29: -0.79 2.96 -0.23; O 90: 1.63 0.89 2.51; Ga 18: 0.11 1.84 3.03; O 99: 3.59 -0.74 0.07; Zn 68: -2.93 0.79 -2.16; Zn 53: -1.33 -1.04 3.42; O 112: -2.95 -0.41 2.48; O 97: 0.49 3.64 -1.31", "atoms": [{"line": "O 1s of atom 99", "is": "the most changed O within 4 Å", "neighbours_(and_how_many_O_each_metal_has)": "Ga at 1.83 Å (4 O), Zn at 1.89 Å (3 O), In at 2.11 Å (5 O)", "from_the_defect_Å": 3.67, "in_the_perfect_film": "Ga at 1.90 Å (4 O), Zn at 2.20 Å (4 O), In at 2.24 Å (6 O), In at 2.25 Å (5 O)", "moved_from_there_Å": 0.43, "initial-state_shift_in_r²SCAN_eV": 0.28, "of_which_the_change_from_the_perfect_film_eV": -0.61, "shift_with_the_hole_eV": {"r²SCAN": 0.37, "LAK": 0.41, "HSE06": 0.39}}, {"line": "Zn 2p of atom 39", "is": "the most changed metal within 4 Å", "neighbours": "O at 1.86, 1.89 and 1.96 Å; nearest metal Ga at 2.94 Å", "from_the_defect_Å": 2.38, "in_the_perfect_film": "O at 1.94, 1.94, 1.97 and 2.20 Å; nearest metal Zn at 2.81 Å", "moved_from_there_Å": 0.44, "initial-state_shift_in_r²SCAN_eV": 1.03, "of_which_the_change_from_the_perfect_film_eV": 0.81, "shift_with_the_hole_eV": {"r²SCAN": 0.97, "LAK": 0.95, "HSE06": 1.05}}], "other_atoms_within_4_Å": {"columns": "the atom (and its neighbours), its distance from the defect in Å, its initial-state shift in r²SCAN, and the change in that from the perfect film, in eV", "rows": ["Zn 50 (4 O) 2.02 0.45 0.39", "O 120 (InGaZn, was InGaZn2) 2.11 -0.14 0.33", "O 159 (In2Zn2) 2.41 0.31 0.50", "In 2 (5 O) 2.73 0.37 0.28", "O 157 (GaZn2, was InGaZn2) 2.75 0.28 0.04", "O 133 (In2Ga2, was InGa2) 3.05 0.39 -0.06", "O 74 (Ga2Zn, was Ga2) 3.07 0.12 0.56", "Ga 29 (4 O) 3.07 0.27 0.27", "O 90 (Ga2Zn) 3.12 0.47 0.04", "Ga 18 (4 O) 3.55 -0.18 -0.16", "Zn 68 (4 O) 3.72 -0.32 -0.61", "Zn 53 (5 O, was 4 O) 3.82 -0.20 -0.43", "O 112 (InZn3, was InZn2) 3.88 0.15 0.40", "O 97 (InGaZn) 3.90 0.07 -0.03"]}, "initial-state_shifts_in_r²SCAN_of_the_cell's_89_O": {"mean_change_from_the_perfect_film_of_the_9_within_4_Å_eV": 0.13, "greatest_eV": {"here": 0.85, "at_the_same_sites_in_the_perfect_film": 0.89}, "number_over_+0.8_eV": {"here": 1, "at_the_same_sites_in_the_perfect_film": 2}}, "rough_addition_to_the_shifts_beside_the_defect_if_it_were_alone,_with_no_background_or_free_carriers,_as_a_point_charge_in_the_film's_calculated_static_permittivity_eV": 0.45, "mean_seconds_for_one_hole_on_16_vCPUs,_with_the_last_two_starting_from_r²SCAN's_orbitals": {"the start in PBEsol": 282, "r²SCAN": 460, "LAK": 521, "HSE06": 2970}, "run_times": ["r²SCAN ground state, with core levels and field gradients, in VASP, 2 runs (161 to 162 atoms): 493 to 710 s each on 16 vCPUs (AMD EPYC, Intel Xeon).", "single points with a core hole in r²SCAN, then LAK, then HSE06, in VASP, 2 runs (161 atoms): 3,598 to 4,874 s each on 16 vCPUs (AMD EPYC).", "LAK ground state, with core levels and field gradients, in VASP (161 atoms): 582 s on 16 vCPUs (Intel Xeon).", "HSE06 ground state, with core levels and field gradients, in VASP (161 atoms): 2,175 s on 16 vCPUs (AMD EPYC)."]}